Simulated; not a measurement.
{"material": "amorphous B₄₉C₃₀H₂₁ at 2.395 g/cm³", "family": "covalent amorphous films", "design": {"base": "B", "second": "C", "second_percent": 30, "third": "H", "third_percent": 21, "fourth": null, "fourth_percent": 0, "packing": 97}, "nominal_atomic_percent": {"B": 49.0, "C": 30.0, "H": 21.0}, "method": "One cell of this glass, which learned potentials quenched from the melt and DFT then relaxed. One cell's values scatter about the glass's. Springs hindered gas molecules from forming while it was hot, and where there is Si they also hinder any O from bonding to C or H. The density is an input. So fast a quench leaves far more dangling bonds than a real film has, and the composition may really crystallise or unmix. VASP then calculated the cells in r²SCAN+rVV10 at one k-point, without spin. A cell counts as relaxed if no force is over 0.15 eV/Å. A learned potential proposes how the ions follow a strain or a field, and directions in which it slides are pinned. That can leave one cell's modulus a fifth too high. The moduli are Voigt's averages, an upper bound. Neighbours are counted within 0.4 Å of the sum of their covalent radii but not across four-membered rings, and their means are over the atoms other than hydrogen. The mean bond length averages each kind of bond's median, and leaves out bonds to hydrogen. The formation energy is from the elements' crystals and molecules, whose runs had their own cutoff and k-meshes, with no correction. The electrons' responses are plain r²SCAN's. The spectrum is of independent electrons on a finer mesh, with the empty bands raised by HSE06's shift. The index is at 633 nm, from ε∞ in a finite field, with that spectrum's dispersion. A defect's absorption can pull a cell's index below √ε∞.", "check_against_measurements": {"summary": "Against measurements on deposited films, at their measured densities, this method's mean error, and its root-mean-square error in a change, were: Young's modulus 15% high and 31% (9 cases, and 4 with no value); index 31% high and 76% (10 cases, and 7 with no value); dielectric constant κ 4% low and 23% (13 cases, and 1 with no value). Over amorphous materials of all sorts, they were 1% high and 2% for 50 bond lengths, and 1% high and 13% for 53 coordination numbers. The index did no better than predicting no change. No formation energy or thermal conductivity was compared.", "properties": {"Young's modulus": {"bar": "missed, with an error in a change of 31%, against a bar of 22% and 143% for predicting no change", "least_change_taken_as_resolved": "37%"}, "dielectric constant κ": {"bar": "missed, with an error in a change of 23%, against a bar of 15% and 40% for predicting no change", "least_change_taken_as_resolved": "27%"}, "mean bond length": {"bar": "missed, with an error in a change of 2.7% among films, against a bar of 2% and 22% for predicting no change", "least_change_taken_as_resolved": "4%"}, "mean coordination number": {"bar": "missed, with an error in a change of 13% (15% among films), against a bar of 10% and 69% for predicting no change", "least_change_taken_as_resolved": "17%"}}, "failed": {"refractive index": "an error in a change of 76%, against a bar of 3.5% and 18% for predicting no change"}}, "atoms_in_the_cell": {"B": 57, "C": 35, "H": 25}, "density_g_per_cm3": 2.395, "youngs_modulus_gpa": 316.199, "mean_coordination": 4.783, "mean_bond_length_angstrom": 1.667, "formation_energy_ev_per_atom": 0.336, "pressure_gpa": 14.638, "bulk_modulus_gpa": 208.823, "shear_modulus_gpa": 126.72, "hse06_gap_between_levels_at_gamma_ev": 0.644, "failures": ["It gave no response to a field. Its ε∞ was very uneven or far too large, as a level in the gap can make it, and is left out."], "structure_from_the_learned_potential": {"cubic_cell_side_angstrom": 9.029, "positions_angstrom": {"B": [[0.531, 2.364, 7.845], [2.049, 3.387, 8.107], [6.529, 0.335, 3.892], [6.798, 1.6, 1.522], [8.401, 7.04, 7.481], [4.046, 7.961, 3.856], [4.958, 7.968, 5.386], [9.008, 1.857, 1.688], [5.765, 8.95, 1.095], [5.646, 1.735, 7.382], [7.654, 3.877, 1.044], [2.226, 3.27, 3.889], [6.516, 3.233, 3.661], [4.036, 0.619, 3.345], [7.117, 7.896, 3.249], [0.692, 4.491, 2.096], [7.002, 6.29, 3.996], [4.559, 5.931, 6.145], [8.127, 1.185, 3.852], [6.394, 7.501, 1.701], [5.588, 7.185, 3.728], [2.495, 2.786, 6.477], [0.67, 5.861, 4.92], [6.103, 5.105, 7.554], [1.978, 8.196, 8.42], [7.554, 5.66, 8.422], [4.374, 6.772, 2.686], [5.575, 3.904, 5.055], [6.912, 2.624, 8.29], [1.117, 6.914, 7.78], [6.686, 7.008, 7.748], [2.359, 5.98, 4.549], [5.484, 0.965, 2.519], [3.858, 0.18, 4.985], [2.961, 6.044, 2.267], [8.518, 6.791, 3.398], [1.25, 4.669, 3.703], [2.456, 8.975, 2.023], [3.12, 3.85, 5.195], [3.922, 2.07, 2.475], [1.337, 0.969, 5.142], [2.41, 4.457, 2.545], [3.853, 3.535, 3.334], [2.728, 7.889, 0.824], [2.711, 7.747, 6.757], [5.724, 5.575, 2.972], [8.532, 4.96, 3.76], [4.851, 7.556, 0.482], [1.801, 7.479, 2.395], [0.572, 4.967, 6.532], [6.683, 8.709, 8.576], [3.001, 1.818, 7.845], [3.244, 4.979, 0.907], [5.057, 0.134, 8.658], [1.61, 0.747, 7.928], [1.897, 6.143, 6.18], [0.281, 8.545, 7.99]], "C": [[5.277, 4.166, 3.481], [0.003, 3.319, 1.382], [2.517, 0.043, 5.752], [8.084, 0.447, 8.597], [6.526, 2.917, 0.696], [1.064, 3.46, 6.735], [2.676, 1.176, 2.781], [3.782, 6.686, 1.123], [1.735, 1.995, 8.85], [8.372, 4.96, 5.4], [2.258, 4.827, 8.744], [3.229, 5.305, 5.635], [4.42, 1.497, 8.214], [7.155, 5.863, 5.511], [7.426, 7.087, 6.33], [0.394, 1.329, 3.033], [7.734, 5.425, 0.924], [1.663, 1.743, 3.719], [0.218, 5.757, 1.247], [8.712, 0.893, 5.314], [0.364, 7.004, 2.085], [8.123, 1.786, 7.724], [2.827, 7.006, 3.514], [4.348, 7.342, 6.766], [6.445, 5.935, 1.535], [5.869, 0.184, 5.29], [2.22, 1.227, 6.568], [8.116, 0.817, 1.002], [0.989, 5.639, 8.927], [5.926, 5.12, 6.008], [5.21, 7.698, 7.951], [7.773, 1.302, 6.352], [6.4, 1.03, 6.28], [0.02, 5.612, 7.825], [6.727, 1.754, 3.16]], "H": [[4.175, 1.308, 4.527], [0.565, 2.897, 5.946], [3.647, 3.119, 6.184], [4.978, 2.961, 5.509], [2.82, 5.307, 7.939], [7.609, 3.969, 3.404], [8.995, 7.798, 1.473], [8.164, 8.953, 1.599], [0.15, 7.069, 4.547], [4.555, 2.155, 0.033], [1.845, 1.984, 0.889], [3.384, 8.988, 1.111], [0.288, 8.772, 6.818], [4.105, 2.345, 1.358], [5.563, 3.381, 0.812], [6.728, 3.185, 4.949], [5.19, 4.757, 8.234], [8.615, 8.828, 5.226], [6.095, 3.086, 7.387], [0.535, 0.234, 2.929], [8.177, 3.91, 5.555], [0.219, 3.522, 0.323], [7.338, 8.002, 5.794], [4.212, 4.32, 0.933], [5.719, 5.537, 0.833]]}}, "structure_relaxed_by_dft": {"cubic_cell_side_angstrom": 9.029, "positions_angstrom": {"B": [[0.574, 2.392, 7.816], [2.087, 3.422, 8.105], [6.469, 0.328, 3.885], [6.797, 1.603, 1.482], [8.324, 7.018, 7.535], [4.017, 7.967, 3.857], [4.924, 8.019, 5.423], [9.022, 1.81, 1.678], [5.79, 8.956, 1.092], [5.632, 1.817, 7.323], [7.69, 3.828, 1.11], [2.17, 3.184, 3.875], [6.439, 3.188, 3.673], [4.038, 0.666, 3.369], [7.073, 7.909, 3.216], [0.654, 4.504, 2.146], [6.967, 6.296, 4.006], [4.545, 5.901, 6.094], [8.082, 1.069, 3.81], [6.373, 7.474, 1.705], [5.564, 7.221, 3.717], [2.546, 2.761, 6.49], [0.66, 5.841, 4.927], [6.159, 4.918, 7.578], [1.972, 8.179, 8.438], [7.534, 5.499, 8.434], [4.39, 6.773, 2.652], [5.612, 3.889, 5.093], [6.982, 2.924, 8.231], [0.976, 7.015, 8.001], [6.656, 6.966, 7.779], [2.352, 5.815, 4.29], [5.465, 0.987, 2.511], [3.761, 0.168, 5.002], [2.871, 6.239, 2.136], [8.467, 6.803, 3.378], [1.215, 4.594, 3.717], [2.429, 8.986, 1.979], [3.039, 3.816, 5.156], [3.913, 2.082, 2.473], [1.305, 0.911, 5.101], [2.483, 4.619, 2.695], [3.831, 3.548, 3.277], [2.733, 7.835, 0.845], [2.593, 7.643, 6.737], [5.681, 5.593, 3.003], [8.518, 4.975, 3.736], [4.969, 7.539, 0.474], [1.749, 7.534, 2.38], [0.582, 4.991, 6.502], [6.774, 8.625, 8.516], [3.066, 1.833, 7.863], [3.335, 5.081, 0.866], [5.073, 0.073, 8.653], [1.65, 0.792, 7.98], [2.006, 6.12, 6.052], [0.279, 8.635, 7.983]], "C": [[5.244, 4.18, 3.532], [0.063, 3.282, 1.413], [2.42, 0.003, 5.781], [8.084, 0.523, 8.524], [6.531, 2.925, 0.68], [1.128, 3.505, 6.698], [2.656, 1.165, 2.757], [3.849, 6.674, 1.044], [1.798, 2.046, 8.858], [8.361, 4.949, 5.422], [2.281, 4.864, 8.752], [3.23, 5.274, 5.533], [4.489, 1.464, 8.221], [7.14, 5.857, 5.512], [7.404, 7.058, 6.358], [0.371, 1.217, 3.012], [7.734, 5.366, 0.958], [1.635, 1.681, 3.704], [0.194, 5.737, 1.285], [8.7, 0.91, 5.307], [0.315, 7.009, 2.081], [8.131, 1.914, 7.695], [2.782, 7.074, 3.494], [4.31, 7.309, 6.752], [6.451, 5.908, 1.541], [5.855, 0.208, 5.323], [2.196, 1.229, 6.611], [8.097, 0.833, 0.955], [0.98, 5.634, 8.976], [5.924, 5.097, 6.039], [5.245, 7.689, 7.91], [7.777, 1.399, 6.317], [6.411, 1.092, 6.275], [0.086, 5.638, 7.822], [6.735, 1.775, 3.138]], "H": [[4.112, 1.323, 4.565], [0.605, 2.925, 5.942], [3.673, 3.114, 6.145], [5.058, 2.921, 5.593], [2.78, 5.39, 7.921], [7.635, 4.055, 3.385], [8.949, 7.788, 1.441], [8.156, 8.936, 1.504], [0.155, 7.05, 4.603], [4.649, 2.129, 0.042], [1.887, 2.047, 0.898], [3.417, 8.926, 1.173], [0.328, 8.72, 6.805], [4.054, 2.241, 1.316], [5.583, 3.433, 0.824], [6.752, 3.153, 4.943], [5.18, 4.708, 8.243], [8.559, 8.844, 5.266], [6.042, 3.081, 7.374], [0.546, 0.134, 2.863], [8.183, 3.885, 5.507], [0.256, 3.525, 0.354], [7.274, 8.0, 5.866], [4.224, 4.323, 1.015], [5.73, 5.471, 0.859]]}}, "run_times": ["melt and quenches on learned NEPs in LAMMPS, and an anneal on PET-MAD-S 1.6, 6 runs (117 to 120 atoms): 6,226 to 6,952 s each on 4 vCPUs (AMD EPYC).", "r²SCAN+rVV10 relaxation in VASP, 6 runs (117 to 120 atoms): 652 to 1,940 s each on 16 vCPUs (AMD EPYC, Intel Xeon).", "r²SCAN response to a field in VASP, 4 runs (117 to 120 atoms): 352 to 1,550 s each on 16 vCPUs (AMD EPYC, Intel Xeon).", "r²SCAN+rVV10 force constants in VASP, 3 runs (117 to 120 atoms): 474 to 919 s each on 16 vCPUs (AMD EPYC).", "r²SCAN+rVV10 elastic constants in VASP, 5 runs (117 to 120 atoms): 622 to 1,699 s each on 16 vCPUs (AMD EPYC, Intel Xeon).", "HSE06 levels in VASP, 4 runs (117 to 120 atoms): 48 to 67 s each on 16 vCPUs (AMD EPYC, Intel Xeon).", "r²SCAN optical spectrum in VASP, 4 runs (117 to 120 atoms): 128 to 317 s each on 16 vCPUs (AMD EPYC).", "r²SCAN+rVV10 force constants in VASP, with no result: 532 s on 16 vCPUs (AMD EPYC).", "r²SCAN+rVV10 elastic constants in VASP, with no result: 486 s on 16 vCPUs (AMD EPYC)."]}